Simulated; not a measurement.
{"formula": "InGeSe3", "space_group": "P-31m", "property": "Raman spectrum", "method": {"name": "harmonic modes at Γ, from force constants by displacements in r²SCAN+rVV10, and Born charges and Raman tensors by perturbation theory in r²SCAN, with Placzek's formula for a powder's areas at 532 nm and 300 K, off resonance", "program": "The DFT code, with our own scripts for the modes, their symmetries and their areas", "known_error": "In our tests on 40 insulators, half of 110 measured Raman lines were met within 1.4%, and nine in ten within 7%; the line of largest area was the one that is measured strongest in 8 of 10 crystals (whose spectra we took from memory), and no efficiency was set against a measured one."}, "notes": ["Strongest means of largest area. Widths aren't calculated, and a narrow line may stand taller.", "Only a few kinds of bond are examined in naming a mode's motion, so it may also stretch others."], "caution": "Some of these results are doubtful; see the notes after them.", "structure": {"cell": {"a": 6.6, "c": 6.79}, "sites": [["In", "2c", "1/3", "2/3", 0], ["Ge", "2e", 0, 0, 0.174], ["Se", "6k", 0.3459, 0, 0.2621]], "relaxed_in": "r²SCAN+rVV10", "starting_structure": "a calculated one, made by putting other elements into a structure from the Materials Project or the Crystallography Open Database and relaxing it with the learned potential PET-OMat"}, "values": {"lines_allowed_by_symmetry": 8, "strongest_line_cm-1": 154, "strongest_line_percent_of_area": 51, "strongest_line_efficiency_1e-9_per_cm_per_sr": 6200, "total_efficiency_1e-9_per_cm_per_sr": 12000, "lines": [{"frequency_cm-1": 76, "symmetry": "Eg", "area_percent_of_strongest": 4, "kinetic_energy_and_motion": "Se 64%, In 23%; turns Ge₂Se₆ groups"}, {"frequency_cm-1": 105, "symmetry": "Eg", "area_percent_of_strongest": 6, "kinetic_energy_and_motion": "Se 53%, In 38%; bends Ge₂Se₆ groups"}, {"frequency_cm-1": 133, "symmetry": "Eg", "area_percent_of_strongest": 9, "kinetic_energy_and_motion": "Se 69%, Ge 19%; bends Ge₂Se₆ groups"}, {"frequency_cm-1": 154, "symmetry": "A1g", "area_percent_of_strongest": 100, "kinetic_energy_and_motion": "Se 99%; bends Ge₂Se₆ groups"}, {"frequency_cm-1": 157, "symmetry": "Eg", "area_percent_of_strongest": 17, "kinetic_energy_and_motion": "Se 72%, In 26%; bends Ge₂Se₆ groups"}, {"frequency_cm-1": 194, "symmetry": "A1g", "area_percent_of_strongest": 58, "kinetic_energy_and_motion": "Se 92%; stretches Ge–Se symmetrically"}, {"frequency_cm-1": 277, "symmetry": "Eg", "area_percent_of_strongest": 2, "kinetic_energy_and_motion": "Ge 58%, Se 41%; stretches Ge–Se antisymmetrically"}, {"frequency_cm-1": 324, "symmetry": "A1g", "area_percent_of_strongest": 1, "kinetic_energy_and_motion": "Ge 91%; stretches Ge–Ge"}], "optical_modes_by_where_symmetry_allows_them": {"Raman": "3A1g + 5Eg", "infrared": "3A2u + 4Eu", "neither Raman nor infrared": "A1u + 2A2g"}, "mean_electronic_permittivity": 8.2}, "ground_state": {"method": "r²SCAN+rVV10", "program": "dft", "energy_above_hull_meV_per_atom": 0, "magnetic_order": "none"}, "notes_on_the_results": {"notes": ["In the vibration at 154 cm⁻¹, with the largest move of an atom taken as 0.1 Å, the first-order changes of length include +0.04 Å for Ge–Ge (2.36 Å long) and +0.07 Å for In–Se (2.80 Å long).", "With a least direct gap of only 1.45 eV in r²SCAN+rVV10, the Raman strengths are rough, and in our test a gap of 1.2 eV gave ZnO the wrong strongest line. They grow fast as a gap narrows, so any error in the gap shows in them, and a laser of 2.33 eV that is near the real gap, or above it, gives other strengths, by resonance.", "A separate calculation of its harmonic spectrum, by frozen waves, found no imaginary mode at its own wavevectors.", "The remaining notes are on the crystal's structure and ground state.", "At its size, the gap in r²SCAN+rVV10 is typically 20 to 40% too narrow, by our tests, and can be under half the real one."]}, "run_times": {"this_property": ["r²SCAN+rVV10 finite-difference Γ-point phonons with their ground state (10 atoms, 5×5×5 k-mesh): 6.2 min on 4 vCPUs (Intel Xeon Platinum 8375C).", "r²SCAN DFPT permittivity and Born charges with their ground state (10 atoms, 5×5×5 k-mesh, further k-points of its own for the field's response): 5 s on one H100 GPU.", "r²SCAN DFPT Raman tensors and χ⁽²⁾ with their ground state (10 atoms, 4×4×4 k-mesh, 8×8×8 k-mesh for the density and further k-points of its own for the field's response): 5.0 min on 16 vCPUs (AMD EPYC).", "Together these used 1.7 vCPU-hours and 5 s of an H100."]}}